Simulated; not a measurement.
{"formula": "CoRu3", "space_group": "P-6m2", "property": "phonon spectrum", "method": {"name": "harmonic phonons by finite displacements in r²SCAN", "program": "The DFT code for the forces and phonopy 4.13 for the interpolation, with our own scripts for the force constants and sums", "known_error": "In our tests on crystals that r²SCAN makes magnetic metals, the highest optical frequency at Γ, without any longitudinal shift, was typically 4% from the measured one and at worst 19% (12 crystals), but it gave a stable ferromagnet (hcp Co) a large imaginary mode in two programs."}, "notes": ["Those differ slightly, which adds to the error of any difference between the runs, and can by itself fail a check.", "The force constants are from frozen waves at 8 distinct wavevectors, on a superlattice that is at least 10 Å across.", "The electrons are smeared by 0.15 eV, which weakens any anomaly that comes from the Fermi surface.", "The sums over the modes are given whether or not the crystal survives to each temperature, and leave out anharmonicity, thermal expansion, the electrons' part and the spins' part.", "The k-points can move a metal's low modes far: in our tests a denser mesh raised one by half in one metal, and made a large imaginary one real in another.", "An instability that the Fermi surface causes between the calculated wavevectors could be missed, as could a weak one to a uniform strain.", "The Debye temperature is that of a Debye spectrum with the same mean frequency, and can lie far from the usual one, which rests on the sound waves.", "The dispersion's lines are in the reciprocal axes of the conventional cell, and run from Γ up to the wave that doubles the primitive cell. A point with * is interpolated, which is least sure for the lowest branches, and can make a real mode imaginary.", "The remaining notes are on the crystal's structure and ground state.", "r²SCAN puts the magnetic metals Cr, Fe and Co too low in energy beside many of their compounds, so one that has been made can seem unstable, most of all where that element is among its competing phases.", "r²SCAN can give a metal moments that are too large, or that the real one lacks, and can choose the wrong order."], "values": {"has_imaginary_modes": false, "highest_frequency_cm-1": 274, "optical_frequencies_at_gamma_cm-1": [127, 127, 131, 131, 195, 195, 208, 241, 271], "frequencies_at_zone_boundary_cm-1": {"A": [57, 57, 81, 81, 112, 154, 156, 156, 194, 194, 247, 254], "L": [118, 137, 152, 160, 182, 188, 191, 212, 217, 239, 252, 269], "M": [124, 129, 164, 174, 178, 180, 195, 206, 208, 219, 260, 267]}, "dispersion_cm-1": {"(ζ, 0, 0)": {"ζ = 0": [0, 0, 0, 127, 127, 131, 131, 195, 195, 208, 241, 271], "ζ = 1/8*": [63, 71, 118, 143, 147, 147, 162, 202, 204, 231, 244, 264], "ζ = 1/4": [113, 120, 139, 164, 174, 183, 189, 218, 224, 240, 262, 267], "ζ = 3/8*": [125, 134, 157, 173, 178, 181, 196, 219, 221, 222, 266, 271], "ζ = 1/2": [124, 129, 164, 174, 178, 180, 195, 206, 208, 219, 260, 267]}, "(ζ, ζ, 0)": {"ζ = 0": [0, 0, 0, 127, 127, 131, 131, 195, 195, 208, 241, 271], "ζ = 1/6*": [131, 133, 139, 175, 179, 191, 201, 219, 234, 239, 260, 266], "ζ = 1/4": [128, 157, 161, 177, 195, 207, 211, 214, 226, 247, 262, 265], "ζ = 1/3*": [127, 165, 166, 191, 198, 201, 208, 221, 234, 243, 258, 270], "ζ = 1/2": [124, 129, 164, 174, 178, 180, 195, 206, 208, 219, 260, 267]}, "(0, 0, ζ)": {"ζ = 0": [0, 0, 0, 127, 127, 131, 131, 195, 195, 208, 241, 271], "ζ = 1/8*": [17, 17, 32, 116, 116, 140, 140, 195, 195, 203, 242, 269], "ζ = 1/4*": [34, 34, 64, 103, 103, 149, 149, 188, 195, 195, 243, 264], "ζ = 3/8*": [49, 49, 89, 89, 95, 154, 154, 168, 194, 194, 245, 257], "ζ = 1/2": [57, 57, 81, 81, 112, 154, 156, 156, 194, 194, 247, 254]}}, "density_of_states": {"bin_width_cm-1": 20, "percent_of_modes": [0, 0, 0, 1, 1, 4, 9, 9, 14, 13, 17, 10, 11, 10]}, "mean_frequency_cm-1": 194, "mean_frequency_by_element_cm-1": {"Co": 179, "Ru": 199}, "debye_temperature_of_the_mean_frequency_K": 372, "widest_gap_cm-1": 0, "zero_point_energy_meV_per_atom": 36.1, "vibrational_free_energy_meV_per_atom": {"50 K": 36, "100 K": 34, "200 K": 20, "298 K": -5, "600 K": -123, "1000 K": -339}, "vibrational_entropy_J_per_K_mol_atoms": {"50 K": 1.2, "100 K": 7.2, "200 K": 19.6, "298 K": 28.5, "600 K": 45.2, "1000 K": 57.8}, "isochoric_heat_capacity_J_per_K_mol_atoms": {"50 K": 4.0, "100 K": 13.7, "200 K": 21.1, "298 K": 23.1, "600 K": 24.5, "1000 K": 24.8}, "isochoric_specific_heat_at_298_K_J_per_g_K": 0.255, "mean_on_site_force_constant_N_per_m": {"Co": 120, "Ru": 249}, "rms_displacement_along_one_axis_at_298_K_Å": {"Co": 0.072, "Ru": 0.05}, "rms_displacement_along_one_axis_at_0_K_Å": {"Co": 0.042, "Ru": 0.03}, "rms_displacement_by_axis_at_298_K_Å": {"Co": {"c": 0.057, "perpendicular to c": 0.078}, "Ru": {"c": 0.054, "perpendicular to c": 0.048}}}, "structure": {"cell": {"a": 2.677, "c": 8.337}, "sites": [["Co", "1a", 0, 0, 0], ["Ru", "1b", 0, 0, 0.5], ["Ru", "2h", "1/3", "2/3", 0.2462]], "relaxed_in": "r²SCAN", "starting_structure": "an ordered model of a disordered alloy, made by putting other elements into a structure from the Materials Project or the Crystallography Open Database and relaxing it with the learned potential PET-OMat"}, "ground_state": {"method": "r²SCAN", "program": "dft", "energy_above_hull_meV_per_atom": 108, "magnetic_order": "ferromagnetic"}, "notes_on_the_results": {"notes": ["The zone's boundary is listed only where a wave doubles the cell. The softest mode there has 100% of its kinetic energy on Ru, and moves the atoms mostly perpendicular to c. Ru moves furthest.", "The spectrum has no gap wider than 6 cm⁻¹.", "The forces are those of its calculated ferromagnetic order at 0 K."]}, "run_times": {"this_property": ["r²SCAN single point (4 atoms, 4,608 k-points, spin-polarised): 40 s on 4 vCPUs (AMD EPYC).", "r²SCAN single point, 16 runs (spin-polarised): from 47 s (4 atoms, 4,608 k-points) to 3.0 min (8 atoms, 2,304 k-points) on 16 vCPUs (AMD EPYC), summing to 30 min.", "r²SCAN single point, 15 runs (16 atoms, 1,152 k-points, spin-polarised): 34 to 68 min each on 16 vCPUs, summing to 13 h.", "phonopy, phonon spectrum and thermal properties from given force constants (4 atoms): 2 s on 4 vCPUs (AMD EPYC).", "phonopy, phonon density of states from given force constants (4 atoms): 2 s on 4 vCPUs (AMD EPYC).", "phonopy, phonon dispersion from given force constants (4 atoms): 1 s on 4 vCPUs (AMD EPYC).", "Together these used 214 vCPU-hours."]}}